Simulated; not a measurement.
{"formula": "Li2In", "space_group": "Cmcm", "property": "surface energy and work function", "of": {"face": "(0 0 1)", "termination": "Li2In, with Li2In at 2.36 Å beneath it as cut"}, "method": {"name": "r²SCAN on a slab", "program": "dft", "known_error": "In our r²SCAN tests, work functions were 0.2 eV too low on average and up to 0.7 (37 faces of 16 crystals), and five elements' mean surface energies within 21% of measurement; compounds' are untested."}, "notes": ["The surface stress is rough: in our test on one face of a metal, it went from 0.8 to 1.9 N/m with the mesh and the thickness.", "The cut breaks 25.4 Li–In (2.82 to 3.34 Å), 21.2 Li–Li (2.90 to 3.35 Å) and 4.2 In–In (2.93 Å) bonds per nm², for the two new faces together.", "The slab is bare and stoichiometric. A learned potential (PET-OMat) chose its cut and starting positions, from which r²SCAN relaxed it. A reconstruction may have been missed, and no other thickness was tried."], "caution": "The crystal's structure or ground state is in some doubt; see the notes after the results.", "structure": {"cell": {"a": 4.736, "b": 9.968, "c": 4.724}, "sites": [["Li", "4c", 0, 0.0895, 0.25], ["Li", "4c", 0, 0.7422, 0.25], ["In", "4c", 0, 0.4132, 0.25]], "relaxed_in": "r²SCAN", "starting_structure": "a calculated one from the Materials Project", "slab": {"atoms": 18, "thickness_A": 14.2, "surface_cell": {"a": 4.74, "b": 5.52, "gamma": 64.6}}}, "values": {"surface_energy_J_per_m2": 0.78, "work_function_eV": 3.89, "tensile_surface_stress_averaged_over_directions_N_per_m": 0.3, "outer_atoms_move_out_from_slab_middle_A": {"Li": {"least": -0.15, "greatest": 0.23}, "In": -0.05}}, "ground_state": {"method": "r²SCAN", "program": "dft", "energy_above_hull_meV_per_atom": 0, "magnetic_order": "none"}, "notes_on_the_results": {"notes": ["The remaining notes are on the crystal's structure and ground state.", "Learned potentials relaxed some other structures of this formula and put them higher, and DFT didn't calculate them, so one may still be lower."]}, "run_times": {"this_property": ["The learned potential PET-OMat, first guess at the structure, which DFT may not use (6 atoms): 7 s on 4 vCPUs (AMD EPYC).", "The learned potential PET-OMat, screening and relaxations of candidate slabs, 3 runs (at most 112 atoms): from 24 s (1 face) to 3.0 min (14 faces) on 16 vCPUs (Intel Xeon), summing to 3.9 min.", "r²SCAN relaxation in a fixed cell, 4 runs (cell with vacuum, 4 steps): from 11 s (18 atoms, 64 k-points) to 38 s (36 atoms, 32 k-points) on 16 vCPUs (AMD EPYC), summing to 94 s.", "r²SCAN single point, 8 runs: from 8 s (6 atoms, 2,016 k-points) to 39 s (36 atoms, 72 k-points, cell with vacuum) on 16 vCPUs, summing to 2.2 min.", "Together these used 2.1 vCPU-hours.", "These runs were for 4 cuts of its faces together."]}}